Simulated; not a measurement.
{"formula": "Pr2CrO6", "space_group": "C2/c", "property": "band gap", "method": {"name": "HSE06, without phonons or spin–orbit coupling", "program": "our DFT code", "known_error": "We have no test on chromates, and in our tests on 35 oxides of other early transition metals with wide gaps, HSE06 lay 1.0 eV above the measured edge of absorption on average."}, "notes": ["The chromate ion also absorbs light below this gap, by an excitation within the ion, so the gap is no edge of absorption.", "Real 4f levels can lie within the gap, and absorb light below it.", "Coordinates of k are in the reciprocal axes of the conventional cell.", "The remaining notes are on the crystal's structure and ground state.", "Pr is calculated as trivalent, with its 4f electrons held in the core, so their moment and levels are left out. Its PAW file is pslibrary's, regenerated with an added f projector that was set by agreement with VASP.", "Pr's filled 4f level can really lie above the anions' bands, and narrow the gap greatly. Pr₂O₃'s measured optical gap is 3.9 eV (quoted by Boust et al., arXiv:2110.00400), while in our test HSE06 gave 5.3 with Pr's 4f shell frozen."], "structure": {"cell": {"a": 14.136, "b": 4.408, "c": 8.387, "beta": 107.59}, "sites": [["Pr", "8f", 0.1701, 0.01, 0.0848], ["Cr", "4e", 0, 0.4569, 0.25], ["O", "8f", 0.0013, 0.2353, 0.4087], ["O", "8f", 0.0994, 0.333, 0.7986], ["O", "8f", 0.2428, 0.4792, 0.6212]], "relaxed_in": "r²SCAN", "starting_structure": "a guess, made by putting other elements into another crystal's structure, and relaxing or resizing it with learned potentials"}, "values": {"band_gap_eV": 3.1, "gap_type": "direct", "valence_top_at": "zone-boundary point k = (1, 0, 0)", "conduction_bottom_at": "zone-boundary point k = (1, 0, 0)", "least_direct_gap_eV": 3.1}, "ground_state": {"method": "r²SCAN", "program": "our DFT code", "energy_above_hull_meV_per_atom": 0, "band_gap_eV": 2.06, "magnetic_order_without_4f_moments": "none"}, "run_times": {"this_property": ["Our DFT code, HSE06 single point with band energies (18 atoms, 36 k-points, bands at 6 k-points): 2.7 min on 16 vCPUs (Intel Xeon)."]}}